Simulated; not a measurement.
{"formula": "W2CuP3", "space_group": "C2/m", "property": "optical response and colour of a metal", "method": {"name": "r²SCAN", "program": "dft", "known_error": "In our tests on 21 metals, its reflectance near 633 nm missed the measured one by 4 percentage points in the median, but by 19 to 28 in copper, TiN and AuAl₂, and in an earlier test by 38 in VN."}, "notes": ["The spectrum is that of independent particles, without local fields or spin–orbit coupling. The free electrons' damping isn't calculated, but taken as 0.1 eV. The transitions between bands are smeared by 0.1 eV, and their lifetimes, which would smooth peaks and dips, are left out.", "A reflectance is a flat surface's at normal incidence, and the colour is that of its mirror reflection in daylight. They and ε are means over polarisations. The film is free-standing and has that mean ε, and the sunlight is AM1.5G. The sphere is far smaller than the wavelength, and a value for a range is a mean over photon energy.", "The lowest plasmon is taken as the first energy at which ε₁ rises through zero with an ε₂ under 2, or under 5 if that zero is sharp. The strongest peak of energy loss can lie far higher. Over 8 eV ε₁ often grazes zero, so the plasmon can be many eV wide, and another zero could have counted. Its energy hasn't been tested against measurement."], "values": {"unscreened_plasma_energy_of_free_electrons_eV": 2.75, "least_unscreened_plasma_energy_over_polarisations_eV": 2.53, "polarisation_of_plasmon_and_onset": "in the direction in which the crystal conducts best", "lowest_plasmon_eV": 22.2, "interband_onset_eV": null, "reflectance_percent": {"450 nm": 46, "550 nm": 47, "633 nm": 49, "650 nm": 49}, "permittivity_at_633_nm": {"ε1": 4.6, "ε2": 19}, "interband_ε2": {"0.5 eV": 58, "0.75 eV": 47, "1 eV": 37, "1.25 eV": 32, "1.5 eV": 25, "2 eV": 18, "3 eV": 15, "5 eV": 13}, "colour_CIELAB": {"L*": 74, "a*": 1, "b*": 2, "C*": 2}, "sunlight_absorbed_by_an_opaque_piece_percent": 46, "daylight_through_a_10_nm_film_percent": 26, "width_of_hyperbolic_range_eV": 0.0, "absorption_of_a_small_sphere_in_water_um2_per_um3": {"400 to 700 nm": 12, "700 to 1350 nm": 5.0}, "mean_interband_ε2_from_800_to_2500_nm": 39}, "structure": {"cell": {"a": 12.714, "b": 3.305, "c": 8.55, "beta": 105.71}, "sites": [["W", "4i", 0.1723, 0, 0.8745], ["W", "4i", 0.3249, 0, 0.6314], ["Cu", "2a", 0, 0, 0], ["Cu", "2d", 0, 0.5, 0.5], ["P", "4i", 0.0201, 0, 0.3072], ["P", "4i", 0.3119, 0, 0.3412], ["P", "4i", 0.3693, 0, 0.9368]], "relaxed_in": "r²SCAN", "starting_structure": "a calculated one from the Alexandria database"}, "ground_state": {"method": "r²SCAN", "program": "dft", "energy_above_hull_meV_per_atom": 63, "magnetic_order": "none"}, "notes_on_the_results": {"notes": ["The free electrons' plasma energy is 2.75 eV (3.1 at 40° from a, 2.5 at 24° from c and 2.5 along b). The plasmon is given for light polarised in the direction in which the crystal conducts best. That polarisation's ε₁ first rises through zero at 1.58 eV, but with an ε₂ of 21 that is too damped to count as a plasmon. The lowest zero that is sharp, or has little loss, is the plasmon at 22.20 eV.", "For light polarised in the direction in which the crystal conducts best, the ε₂ of the transitions between bands is already over 1 at 0.3 eV, the lowest energy that is looked at, so no onset is given. A clear window, in which it stays under 1 just above the plasmon, is looked for only where the plasmon lies under 5 eV.", "At 633 nm, depending on the polarisation, the reflectance runs from 47 to 52%, a contrast of 5 points.", "The absorption of a small sphere of it in water has no strong, clear peak between 0.5 and 5 eV, but rises to 36 μm² per μm³ by 5 eV. The sphere's plasmon needs ε₁ near −3.5 and a small ε₂.", "From 0.34 eV to 1.75 eV, ε₁ is negative for one polarisation and positive for another, and that is the widest of several such stretches. But to count as hyperbolic it has to be larger in size than ε₂ in both, and no such range is 0.05 eV wide. Within that stretch it comes nearest at 0.45 eV, where ε is −19 + 77i at 45° from a and 14 + 56i along b."]}, "run_times": {"this_property": ["r²SCAN single point with independent-particle optics (12 atoms, 400 k-points, 138 bands, k·p interpolation between the k-points): 62 s on 16 vCPUs (AMD EPYC)."]}}